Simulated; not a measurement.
{"formula": "NaSr4Sb3O12", "space_group": "P2_1/c", "property": "effective masses", "method": {"name": "r²SCAN without spin–orbit coupling or phonons, as the bare bands' conductivity masses, averaged over each edge's carriers at 300 K", "program": "The DFT code and BoltzTraP2 26.3.1", "known_error": "We have no test on bands as narrow as its holes', whose masses depend strongly on the functional, and whose real carriers often hop as small polarons, while in our tests the electrons' masses of 12 semiconductors were 8% off HSE06's."}, "notes": ["A carrier's mass is the harmonic mean over directions.", "The distance to the next band is the least at one k-point, among the states within 0.1 eV of the edge.", "The calculated cell is nearly 2 copies of a smaller one. That folds the bands, so the next band can be the same one, brought from another wavevector.", "The remaining notes are on the crystal's structure and ground state.", "The gap in r²SCAN is typically 20 to 30% too narrow, by our tests."], "values": {"electron_mass_mₑ": 0.5, "electron_masses_by_direction_mₑ": {"at 7° from the normal to the bc plane": 0.46, "along b": 0.51, "at 7° from c": 0.54}, "electron_density_of_states_mass_mₑ": 0.49, "effective_density_of_conduction_states_at_300_K_per_cm3": 8.7e+18, "distance_to_the_next_conduction_band_eV": 1.57, "hole_mass_mₑ": 3.3, "hole_masses_by_direction_mₑ": {"at 11° from the normal to the ab plane": 2.6, "along b": 3.1, "at 11° from a": 5.3}, "hole_density_of_states_mass_mₑ": 3.5, "effective_density_of_valence_states_at_300_K_per_cm3": 1.7e+20, "distance_to_the_next_valence_band_eV": 0.0}, "structure": {"cell": {"a": 8.119, "b": 8.103, "c": 11.453, "beta": 134.83}, "sites": [["Na", "2a", 0, 0, 0], ["Sr", "4e", 0.0268, 0.246, 0.2617], ["Sr", "4e", 0.4618, 0.7454, 0.7262], ["Sb", "2b", 0.5, 0, 0], ["Sb", "2c", 0, 0, 0.5], ["Sb", "2d", 0.5, 0, 0.5], ["O", "4e", 0.015, 0.7282, 0.0391], ["O", "4e", 0.2144, 0.5352, 0.9643], ["O", "4e", 0.2393, 0.5353, 0.4667], ["O", "4e", 0.2844, 0.0373, 0.7498], ["O", "4e", 0.3039, 0.0339, 0.2721], ["O", "4e", 0.4863, 0.2499, 0.0288]], "relaxed_in": "r²SCAN", "starting_structure": "a calculated one from the Materials Project"}, "ground_state": {"method": "r²SCAN", "program": "dft", "energy_above_hull_meV_per_atom": 15, "magnetic_order": "none"}, "run_times": {"this_property": ["r²SCAN single point with band energies, 6 runs (40 atoms, 3×3×3 k-mesh): from 20 s (bands at 33 k-points) to 91 s (bands at 204 k-points) on 16 vCPUs (AMD EPYC), summing to 5.8 min.", "BoltzTraP2, band interpolation and Boltzmann transport (40 atoms, 13 bands, 513 irreducible k-points): 19 s on 4 vCPUs (AMD EPYC).", "Together these used 94 vCPU-minutes."]}}